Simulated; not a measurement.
{"formula": "NaCaB5O6(OH)6·5H2O", "space_group": "P-1", "property": "one free layer's structure and bands, and the energy to peel it off the crystal", "method": {"name": "r²SCAN+rVV10, with HSE06 for the gap that is marked so", "program": "dft", "known_error": "In our tests its exfoliation energies lay within the wide scatter of measurements for three crystals and 35% under the one measurement for a fourth, the gaps of 11 monolayers were on average a fifth narrower than tunnelling spectra give on a substrate (which itself narrows them), and the ionisation energies of three dichalcogenides were within 0.15 eV of the usual values on a substrate, so that with the narrow gaps their affinities came out 0.4 to 0.6 eV too large, while wide-gap BN's ionisation energy was 1.5 eV too small. Those tests were all without HSE06."}, "notes": ["Energies are for each Å² that the layer has in the crystal.", "The layers touch through hydrogen atoms and may be held by hydrogen bonds, which hold none of the crystals in our tests.", "Here k is in the reciprocal vectors of the layer's cell.", "The layer's values leave out spin–orbit coupling.", "The shortest contact between the crystal's layers is H–O.", "The layer was relaxed with about 14 Å of vacuum between its images, keeping its symmetry, and wasn't tested for distortions or unstable vibrations. Its cell is converged to about 0.3% by its stress, with any steps made between relaxations in fixed cells.", "The space group and the ground state are the bulk crystal's, as are the sizes of the errors in the later notes, though their warnings about the method hold for the layer too.", "The remaining notes are on the crystal's structure and ground state.", "The gap in r²SCAN+rVV10 is typically 20 to 30% too narrow, by our tests."], "caution": "Some of these results are doubtful; see the notes after them.", "values": {"exfoliation_energy_meV_per_Å2": null, "exfoliation_energy_without_relaxing_the_layer_meV_per_Å2": 71.3, "layer_band_gap_eV": null, "layer_spacing_in_the_crystal_Å": 7.68, "shortest_contact_between_layers_Å": 1.65}, "structure": {"free_layer": {"layer_group_in_its_standard_setting": "p-1", "cell": {"a": 6.571, "b": 12.868, "gamma": 105.81}, "columns": ["element", "x", "y", "height_Å"], "atoms": [["Na", 0.7443, 0.5154, -0.456], ["Na", 0.2557, 0.4846, 0.456], ["Ca", 0.2703, 0.0531, -0.857], ["Ca", 0.7297, 0.9469, 0.857], ["H", 0.9496, 0.7517, -4.443], ["H", 0.8801, 0.9543, -4.068], ["H", 0.685, 0.8071, -3.954], ["H", 0.1958, 0.5957, -3.482], ["H", 0.1674, 0.1233, -3.265], ["H", 0.5943, 0.1209, -3.002], ["H", 0.7521, 0.6517, -2.756], ["H", 0.5179, 0.5847, -2.549], ["H", 0.1006, 0.2024, -2.328], ["H", 0.1995, 0.6211, -1.978], ["H", 0.8854, 0.006, -1.974], ["H", 0.0263, 0.4276, -1.902], ["H", 0.4188, 0.3547, -1.709], ["H", 0.6351, 0.8019, -1.293], ["H", 0.8816, 0.8192, -1.03], ["H", 0.3705, 0.3118, -0.264], ["H", 0.6295, 0.6882, 0.264], ["H", 0.1184, 0.1808, 1.03], ["H", 0.3649, 0.1981, 1.293], ["H", 0.5812, 0.6453, 1.709], ["H", 0.9737, 0.5724, 1.902], ["H", 0.1146, 0.994, 1.974], ["H", 0.8005, 0.3789, 1.978], ["H", 0.8994, 0.7976, 2.328], ["H", 0.4821, 0.4153, 2.549], ["H", 0.2479, 0.3483, 2.756], ["H", 0.4057, 0.8791, 3.002], ["H", 0.8326, 0.8767, 3.265], ["H", 0.8042, 0.4043, 3.482], ["H", 0.315, 0.1929, 3.954], ["H", 0.1199, 0.0457, 4.068], ["H", 0.0504, 0.2483, 4.443], ["B", 0.4243, 0.8472, -3.49], ["B", 0.0756, 0.8742, -3.184], ["B", 0.7373, 0.1138, -1.211], ["B", 0.2713, 0.8223, -1.185], ["B", 0.8875, 0.3049, -0.632], ["B", 0.1125, 0.6951, 0.632], ["B", 0.7287, 0.1777, 1.185], ["B", 0.2627, 0.8862, 1.211], ["B", 0.9244, 0.1258, 3.184], ["B", 0.5757, 0.1528, 3.49], ["O", 0.5821, 0.8408, -4.35], ["O", 0.2627, 0.8827, -3.971], ["O", 0.9132, 0.7716, -3.566], ["O", 0.9906, 0.9686, -3.402], ["O", 0.2203, 0.5672, -2.626], ["O", 0.2254, 0.181, -2.624], ["O", 0.6636, 0.5841, -2.389], ["O", 0.5761, 0.0737, -2.243], ["O", 0.4276, 0.8126, -2.179], ["O", 0.116, 0.8732, -1.743], ["O", 0.8645, 0.2247, -1.549], ["O", 0.8768, 0.041, -1.103], ["O", 0.9739, 0.4119, -0.998], ["O", 0.4347, 0.378, -0.789], ["O", 0.1662, 0.7108, -0.68], ["O", 0.7407, 0.8002, -0.586], ["O", 0.375, 0.8885, -0.056], ["O", 0.625, 0.1115, 0.056], ["O", 0.2593, 0.1998, 0.586], ["O", 0.8338, 0.2892, 0.68], ["O", 0.5653, 0.622, 0.789], ["O", 0.0261, 0.5881, 0.998], ["O", 0.1232, 0.959, 1.103], ["O", 0.1355, 0.7753, 1.549], ["O", 0.884, 0.1268, 1.743], ["O", 0.5724, 0.1874, 2.179], ["O", 0.4239, 0.9263, 2.243], ["O", 0.3364, 0.4159, 2.389], ["O", 0.7746, 0.819, 2.624], ["O", 0.7797, 0.4328, 2.626], ["O", 0.0094, 0.0314, 3.402], ["O", 0.0869, 0.2284, 3.566], ["O", 0.7373, 0.1173, 3.971], ["O", 0.4178, 0.1592, 4.35]], "relaxed_in": "r²SCAN+rVV10"}, "bulk_crystal": {"cell": {"a": 6.563, "b": 8.67, "c": 12.661, "alpha": 105.46, "beta": 90.37, "gamma": 108.47}, "sites": [["Na", "2i", 0.2472, 0.4759, 0.0006], ["Ca", "2i", 0.3014, 0.1427, 0.527], ["H", "2i", 0.0295, 0.7867, 0.5538], ["H", "2i", 0.0931, 0.5844, 0.8427], ["H", "2i", 0.0644, 0.0836, 0.7097], ["H", "2i", 0.0957, 0.0999, 0.919], ["H", "2i", 0.1255, 0.1452, 0.1085], ["H", "2i", 0.1158, 0.4009, 0.3254], ["H", "2i", 0.1289, 0.8226, 0.8168], ["H", "2i", 0.184, 0.4352, 0.6322], ["H", "2i", 0.2953, 0.0751, 0.7311], ["H", "2i", 0.3352, 0.1877, 0.9724], ["H", "2i", 0.2902, 0.5774, 0.4823], ["H", "2i", 0.3239, 0.8035, 0.0904], ["H", "2i", 0.3289, 0.7988, 0.9634], ["H", "2i", 0.4308, 0.5359, 0.6444], ["H", "2i", 0.3935, 0.3608, 0.8022], ["H", "2i", 0.4922, 0.4449, 0.1797], ["B", "2i", 0.1022, 0.6481, 0.2269], ["B", "2i", 0.2206, 0.7628, 0.4279], ["B", "2i", 0.2119, 0.1893, 0.2755], ["B", "2i", 0.3338, 0.9479, 0.2992], ["B", "2i", 0.4256, 0.8239, 0.7701], ["O", "2i", 0.0036, 0.4844, 0.8642], ["O", "2i", 0.0619, 0.1108, 0.1722], ["O", "2i", 0.0738, 0.8408, 0.4949], ["O", "2i", 0.093, 0.6241, 0.3296], ["O", "2i", 0.1474, 0.317, 0.3539], ["O", "2i", 0.1866, 0.1897, 0.9813], ["O", "2i", 0.2103, 0.7982, 0.2083], ["O", "2i", 0.2104, 0.0634, 0.3317], ["O", "2i", 0.2186, 0.148, 0.7133], ["O", "2i", 0.2385, 0.7617, 0.8165], ["O", "2i", 0.32, 0.4322, 0.6024], ["O", "2i", 0.3378, 0.6988, 0.4943], ["O", "2i", 0.3822, 0.8961, 0.3938], ["O", "2i", 0.3939, 0.7734, 0.0229], ["O", "2i", 0.4324, 0.2643, 0.2419], ["O", "2i", 0.4633, 0.9704, 0.7426], ["O", "2i", 0.4847, 0.4645, 0.8557]], "relaxed_in": "r²SCAN+rVV10", "starting_structure": "a measured one from the Crystallography Open Database"}}, "ground_state": {"method": "r²SCAN+rVV10", "program": "dft", "energy_above_hull_meV_per_atom": 0, "magnetic_order": "none"}, "notes_on_the_results": {"notes": ["As the free layer relaxes it breaks or forms bonds (Na–O goes from 2.39 to 3.29 Å), so it's no longer the crystal's layer. So the relaxed layer's figures are unreliable, and none is given as a value. Its structure is given as its runs left it.", "The layer changes its shape when it's freed, with atoms moving by up to 1.5 Å.", "The layer's gap comes out indirect, with its valence top at k = (0, 0.5) and its conduction bottom at Γ, but by under 0.1 eV, too little for the method to settle.", "In HSE06, by the DFT code, at the same positions and without spin–orbit coupling, the layer's gap is 6.45 eV, direct or nearly so. The crystal's gap in HSE06 is 7.18 eV."]}, "run_times": {"this_property": ["r²SCAN+rVV10 single point, 12 runs (80 atoms): from 20 s (32 k-points) to 31 s (8 k-points, cell with vacuum) on 16 vCPUs (AMD EPYC), summing to 4.9 min.", "r²SCAN+rVV10 relaxation in a fixed cell, 13 runs (80 atoms): from 46 s (8 k-points, cell with vacuum, 7 steps) to 1.7 min (8 k-points, cell with vacuum, 16 steps) on 16 vCPUs (AMD EPYC), summing to 14 min.", "r²SCAN+rVV10 single point with band energies, 2 runs (80 atoms, 8 k-points, cell with vacuum): 90 s (bands at 45 k-points) and 1.8 min (bands at 55 k-points) on 16 vCPUs (AMD EPYC).", "HSE06 single point with band energies, 2 runs (80 atoms, bands at 1 k-point): 28 s (8 k-points) and 68 s (6 k-points, cell with vacuum) on 32 vCPUs (AMD EPYC).", "Together these used 6.8 vCPU-hours."]}}